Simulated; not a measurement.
{"formula": "MoTeO6", "space_group": "R-3", "property": "point defect", "of": {"defect": "interstitial O"}, "method": {"name": "DD-RSH-CAM supercell at one k-point, with the atoms held where r²SCAN left them after a search in PBEsol, and corrected for its size, with a higher spin's energy counted from its closed shell's by a second code", "program": "VASP 6.6.1, with our DFT code for the band gap and the permittivities, our DFT code for the energy of a higher spin against its closed shell, and pydefect 0.10.1 for the correction", "known_error": "This sort of defect wasn't checked systematically, but donors' levels deeper than 0.1 eV were 0.4 eV from measured ones on average, and anion vacancies' 0.2 eV. None of those checks against measurement had a state whose energy was counted from its closed shell's by a second code, as one is here."}, "notes": ["Charges from +4 to −2 were calculated, in a supercell of 64 atoms whose images lie 10.1 Å apart. There, at one mean-value k-point, away from Γ, VASP relaxed 23 defect structures with PBEsol, and then, with r²SCAN, the best at each charge that the defect held. A relaxation stops, often at its first step in the second functional, once it is predicted to gain under 4 meV more in the first or 8 meV in the second, and that gain is counted. One that runs out of steps may have up to 50 meV left. The size correction (after Kumagai and Oba) uses a static permittivity of 50 to 61 by axis.", "The remaining notes are on the crystal's structure and ground state.", "The gap in r²SCAN is typically 20 to 30% too narrow, by our tests."], "caution": "Some of these results are doubtful; see the notes after them.", "structure": {"cell": {"a": 5.05, "c": 13.12}, "sites": [["Mo", "3a", 0, 0, 0], ["Te", "3b", 0, 0, 0.5], ["O", "18f", -0.0002, 0.3927, 0.2506]], "relaxed_in": "r²SCAN", "starting_structure": "a calculated one from the Alexandria database"}, "values": {"host_band_gap_eV": 3.47, "stable_charges": null, "transition_levels": [{"charges": "+4/+2", "above_valence_band_eV": null, "below_conduction_band_eV": null}, {"charges": "+2/+1", "above_valence_band_eV": 1.84, "below_conduction_band_eV": 1.62}, {"charges": "+1/0", "above_valence_band_eV": 3.02, "below_conduction_band_eV": 0.45}]}, "ground_state": {"method": "r²SCAN", "program": "our DFT code", "energy_above_hull_meV_per_atom": 56, "magnetic_order": "none"}, "notes_on_the_results": {"notes": ["VASP then ran DD-RSH-CAM on seven of the defect's structures and on the perfect cell, with the atoms held. Those are the states that were stable in r²SCAN or might become so, and the hybrid hasn't tested any other charge. The valence-band top is the perfect cell's highest level, moved by r²SCAN's step from its k-point to the true top, and the gap of 3.5 eV is DD-RSH-CAM's by our DFT code. These values leave out spin–orbit coupling, which hardly changes the ground state's gap. DD-RSH-CAM's share of exact exchange falls from 100% at short range to 16% at long range, which is the inverse of the crystal's electronic permittivity, and is half way between at 0.4 Å. Where a band edge is made of d levels whose shell isn't full, DD-RSH-CAM's gap can be far too wide: by 1 to 3 eV in the monoxides from MnO to NiO (Liu et al., 2020, J. Phys.: Condens. Matter 32, 015502). In our tests it is 0.7 eV too wide in TiO₂, whose shell is empty, and in LiCoO₂, whose cobalt has no moment, it is 6.5 eV where HSE06 gives 4.2.", "The study in r²SCAN has these doubts. At a charge of +4, but for the move of the valence-band top to HSE06's, holes are bound hardly more deeply than in the perfect crystal, if at all, and may lie on the host. So that charge isn't counted. Whether a charge more positive than +2 is stable isn't known, since that turns on an energy that this method can't give. The hybrid ran only on its structures, so a level beside a charge of +4 isn't settled here either.", "As the Fermi level rises through the gap, the defect's charge seems to go from +4 to +2, then +1, then 0. (+2/+1) lies 1.84 eV above the valence-band top and 1.62 eV below the conduction-band bottom. (+1/0) lies 3.02 eV above the valence-band top and 0.45 eV below the conduction-band bottom. No negative state was found to be stable in the gap (though the crossing (0/−2) lies only 0.13 eV inside the conduction band).", "At a charge of 0, it has 1 O at 1.45 Å. At a charge of +1, with one unpaired electron and 75% of the atoms' spin on one O, it has 1 O at 1.33 Å. At a charge of +2, it has 2 O at 1.40 to 1.50 Å. At a charge of +4, with two unpaired electrons and 66% of the atoms' spin on two O, it has 2 O at 1.35 to 1.40 Å.", "Where a closed shell's last filled and first empty orbitals lay close in energy and were at least partly localised, our DFT code relaxed it in r²SCAN both without spin and as a triplet. For the charge of +4, where they lay 0.25 eV apart, the triplet was then relaxed in VASP too, and there it lies 0.23 eV lower than the closed shell, and so takes its place. Our DFT code then ran DD-RSH-CAM on both spins, each held at its own structure in r²SCAN. The higher spin's energy is VASP's for the closed shell plus our DFT code's difference, and its atoms' spins are our DFT code's, by Hirshfeld's partition. In DD-RSH-CAM the triplet at +4 is 1.46 eV lower than the closed shell, and takes its place. No state with opposed spins and no net moment was sought.", "At a charge of +3, DD-RSH-CAM leaves a force of 3.2 eV/Å, net of any in the perfect cell, on an atom of a localised state that misses being stable by 0.21 eV, so that state might gain up to some tenths of an eV by relaxing.", "Each charge's spin was chosen at a k-point that splits degenerate levels, and in PBEsol unless another came close there or a triplet was run as above, so a higher one may be the true one. Only its likeliest places were calculated, so a lower one may have been missed. Only the nearest neighbours are listed, so longer bonds may be left out.", "At one or more charges, the potentials at the distant atoms, on which the correction for the supercell's size is aligned, disagree among themselves. So that correction is unusually uncertain there, and the values that it's likeliest to spoil aren't given."]}, "run_times": {"this_property": ["Our DFT code, r²SCAN DFPT permittivity and Born charges with their ground state (8 atoms, 162 k-points, further k-points of its own for the field's response): 12 s on 16 vCPUs (AMD EPYC).", "Our DFT code, RPA@r²SCAN dielectric matrix at one q-point with its ground state (8 atoms, 9 k-points, 867 empty bands, 150 eV screening cutoff): 19 s on 4 vCPUs (Intel Xeon).", "Our DFT code, DD-RSH-CAM single point (8 atoms, 98 k-points): 28 s on 16 vCPUs (Intel Xeon).", "Our DFT code, DD-RSH-CAM's screened stand-in single point with band energies (8 atoms, 98 k-points, bands at 3 k-points): 54 s on 16 vCPUs (Intel Xeon).", "Our DFT code, r²SCAN single point (8 atoms, 98 k-points): 6 s on 4 vCPUs (Intel Xeon).", "Our DFT code, HSE06 single point with band energies (8 atoms, 98 k-points, bands at 3 k-points): 28 s on 16 vCPUs (Intel Xeon).", "Our DFT code, r²SCAN single point with band energies (8 atoms, 6×6×6 k-mesh, bands at 4 k-points): 7 s on 4 vCPUs (Intel Xeon).", "Our DFT code, r²SCAN DFPT Γ-point phonons, permittivity and Born charges with their ground state (8 atoms, 162 k-points, further k-points of its own for the field's response): 69 s on 16 vCPUs (Intel Xeon).", "pydefect, finite-size charge corrections, 33 runs: 2 to 4 s each on 4 vCPUs, summing to 82 s.", "Our DFT code, r²SCAN relaxation of a supercell's atoms, to compare its spins, 2 runs (65 atoms, 1 k-point): 60 s (3 steps) and 15 min (spin-polarised, 17 steps) on 4 vCPUs (Intel Xeon).", "Our DFT code, DD-RSH-CAM single point of a supercell, to compare its spins, 2 runs (65 atoms, 1 k-point): 6.0 min and 14 min (spin-polarised) on 4 vCPUs (Intel Xeon).", "Its runs, timed or not, include those on the perfect crystal, and the semilocal search for the defect's structures."]}}